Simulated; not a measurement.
{"formula": "Rb2K3InPb8", "space_group": "R-3m", "property": "band gap", "method": {"name": "HSE06, without phonons or spin–orbit coupling, but for the values that name the coupling", "program": "dft", "known_error": "In our tests on 27 semiconductors to which it gave under 1 eV, HSE06 missed the measured gap by 0.2 eV on average."}, "notes": ["The change that spin–orbit coupling makes to the gap is from HSE06 made self-consistent with it.", "In our tests on 16 gaps under 4 eV, HSE06 with the coupling was 0.2 eV narrower than measured on average, and it can be 1 eV narrower in an ionic crystal.", "Coordinates of k are in the reciprocal axes of the conventional cell.", "The remaining notes are on the crystal's structure and ground state.", "The ground state's two gaps alone don't show whether spin–orbit coupling has inverted the bands."], "caution": "Some of these results are doubtful; see the notes after them.", "structure": {"cell": {"a": 7.018, "c": 38.534}, "sites": [["Rb", "6c", 0, 0, 0.2799], ["K", "3a", 0, 0, 0], ["K", "6c", 0, 0, 0.181], ["In", "3b", 0, 0, 0.5], ["Pb", "6c", 0, 0, 0.3746], ["Pb", "18h", 0.1589, 0.8411, 0.5639]], "relaxed_in": "r²SCAN", "starting_structure": "a calculated one, made by putting other elements into a structure from the Materials Project or the Crystallography Open Database and relaxing it with the learned potential PET-OMat"}, "values": {"band_gap_eV": 0.22, "gap_type": "indirect", "valence_top_at": "zone-boundary point k = (0, 0.5, 1)", "conduction_bottom_at": "Γ", "least_direct_gap_eV": 0.34, "least_direct_gap_at": "zone-boundary point k = (0.5, 0, 0.5)", "band_gap_with_spin_orbit_eV": 0.43, "gap_type_with_spin_orbit": "indirect, but nearly direct", "least_direct_gap_with_spin_orbit_eV": 0.45}, "ground_state": {"method": "r²SCAN", "program": "dft", "energy_above_hull_meV_per_atom": 5, "band_gap_eV": 0.21, "band_gap_with_spin_orbit_eV": 0.33, "magnetic_order": "none"}, "notes_on_the_results": {"notes": ["In so narrow a gap the coupling may have inverted the bands, which this calculation doesn't check."]}, "run_times": {"this_property": ["HSE06 single point (14 atoms, 32 k-points): 13 s on 16 vCPUs (AMD EPYC).", "HSE06 single point with band energies, 10 runs (14 atoms): from 16 s (16 k-points, bands at 2 k-points) to 63 s (25 k-points, bands at 12 k-points) on 16 vCPUs, summing to 6.0 min.", "HSE06+SOC single point with band energies, 4 runs (14 atoms, 25 k-points): from 2.5 min (bands at 2 k-points) to 5.7 min (bands at 12 k-points) on 16 vCPUs (AMD EPYC), summing to 15 min.", "Together these used 5.7 vCPU-hours."]}}